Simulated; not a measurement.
{"formula": "Ba6IrS2I3", "space_group": "C2/m", "property": "relaxed structure and formation energy", "method": {"name": "r²SCAN+rVV10", "program": "our DFT code"}, "notes": ["A learned potential took the relaxation's first steps, and DFT finished it. No distortion of lower symmetry was looked for, except any that an order of spins or orbitals brings, so the crystal may be unstable against one.", "The values with spin–orbit coupling rest on a further run, with no atom moved and the spins started along c. All the others leave it out. In our tests on six compounds, our DFT code and VASP differed by 0.01 eV per atom on average in the coupling's effect on the formation energy.", "In our tests the cohesive energies of 22 transition metals missed by 0.4 eV per atom on average, and a compound carries its elements' errors in proportion.", "A label such as Ba1 counts that element's sites, in the structure's order.", "Our list of phases has no other structure of this formula, so none was compared.", "Its gap is called direct or indirect in the zone of the magnetic cell, which is twice as large as the crystal's primitive cell and folds its bands.", "r²SCAN+rVV10 can choose the wrong magnetic order, or give one to a crystal that really has none."], "caution": "Some of these results are doubtful; see the notes after them.", "values": {"formation_energy_eV_per_atom": -1.692, "energy_above_hull_meV_per_atom": 4, "cohesive_energy_eV_per_atom": 4.31, "band_gap_eV": 0.12, "gap_is_direct": false, "least_direct_gap_eV": 0.18, "density_g_per_cm3": 5.3, "volume_Å3_per_atom": 38.12, "magnetic_order": "antiferromagnetic", "kind_of_order_is_decided_in_this_method": true, "net_moment_μB_per_formula_unit": 0.0, "formation_energy_with_spin_orbit_eV_per_atom": -1.679, "band_gap_with_spin_orbit_eV": 0.16, "dimensions_of_bonding": 3, "is_polar": false, "nearest_neighbours_Å": {"Ba–Ir": 3.03, "Ba–S": 3.17, "Ba–I": 3.61}, "neighbours": {"Ba1": "1 Ir at 3.09 Å, 2 S at 3.17 Å and 3 I (2 at 3.62 and 1 at 3.69 Å)", "Ba2": "1 Ir at 3.03 Å, 2 S at 3.17 and 3.20 Å and 3 I (1 at 3.61, 1 at 3.62 and 1 at 3.69 Å)", "Ir": "6 Ba (4 at 3.03 and 2 at 3.09 Å) [octahedron, angles 86 to 94°]", "S": "6 Ba (4 at 3.17 and 2 at 3.20 Å)", "I1": "6 Ba (4 at 3.62 and 2 at 3.69 Å)", "I2": "6 Ba (2 at 3.61, 2 at 3.62 and 2 at 3.69 Å)"}, "lowest_mixture_of_other_formulas": [{"formula": "Ba4IrSI2", "space_group": "P2/m", "share_of_atoms": 0.667, "formation_energy_eV_per_atom": -1.52, "structure_is_from": "Alexandria"}, {"formula": "Ba2SI", "space_group": "R-3m", "share_of_atoms": 0.333, "formation_energy_eV_per_atom": -2.049, "structure_is_from": "Alexandria"}], "energy_above_that_mixture_meV_per_atom": 4}, "structure": {"cell": {"a": 8.051, "b": 13.796, "c": 8.658, "beta": 107.94}, "sites": [["Ba", "4i", 0.2544, 0, 0.7965], ["Ba", "8j", 0.2238, 0.1601, 0.1976], ["Ir", "2a", 0, 0, 0], ["S", "4g", 0, 0.3347, 0], ["I", "2d", 0, 0.5, 0.5], ["I", "4h", 0, 0.1713, 0.5]], "relaxed_in": "r²SCAN+rVV10", "before_relaxation": {"source": "a calculated one from the Alexandria database", "space_group": "C2/m", "cell": {"a": 8.141, "b": 14.063, "c": 8.825, "beta": 107.99}, "sites": [["Ba", "4i", 0.2575, 0, 0.8017], ["Ba", "8j", 0.2259, 0.1606, 0.1965], ["Ir", "2a", 0, 0, 0], ["S", "4g", 0, 0.3333, 0], ["I", "2d", 0, 0.5, 0.5], ["I", "4h", 0, 0.1696, 0.5]]}}, "notes_on_the_results": {"notes": ["The hull is built from a list of measured and predicted phases of these elements, in the same method. Most of those were relaxed by a learned potential and then loosely by DFT, which in a few left the potential's cell as it was. Unlike the crystal, the competing phases and elements weren't searched for opposed orders of spins that no one atom holds, which could lower some of them.", "Through its 2 S and 3 I, each Ba shares edges with 8 Ba, and corners with 9 Ba (Ba–S/I–Ba 75 to 180°). That count leaves out Ir.", "The formation energy is relative to bcc Ba, fcc Ir, orthorhombic S₈ and solid I₂.", "The relaxed crystal is itself among the listed phases, one from Alexandria.", "Each spin is spread over several atoms or lies between them. The spin density's absolute value adds up to 2.02 μB per formula unit, and the moments within atomic spheres, without their signs, to 0.53. The state that counts as parallel spins has a net moment of 1.93 μB per formula unit.", "In its magnetic order, a distortion strains the crystal by up to 0.8% and shifts atoms by up to 0.08 Å, which is averaged out in the structure that is given.", "Spin–orbit coupling changes the gap by at most a third, and on average narrows the direct gaps by under a third of the least one, so the bands are taken not to be inverted by it. Its band edges weren't searched for again with spin–orbit coupling, so its gap with that may be too wide.", "In r²SCAN+rVV10, a gap as narrow as this crystal's is often half the real one, or less."], "on_the_method": {"known_error": "On compounds with a large volume per atom in our tests, it missed measured formation enthalpies by 0.06 eV per atom and volumes by 1.7% on average. Its competing phases and elements may have used any of our builds. Put on one zero, their energies agreed within 0.13 meV per atom in nine of ten, but about one magnetic run in fifty ended in another state."}}, "run_times": {"relaxation_and_ground_state": ["The learned potential PET-MAD, first guess at the structure, which DFT may not use (12 atoms): 14 s on 4 vCPUs (Intel Xeon).", "Our DFT code, r²SCAN+rVV10 single point (12 atoms, 3×3×3 k-mesh, spin-polarised): 25 s on 4 vCPUs (Intel Xeon).", "Our DFT code, r²SCAN+rVV10 single point, 10 runs (light settings): from 8 s (12 atoms, 84 k-points, spin-polarised) to 40 s (24 atoms, 48 k-points, spin-polarised) on 16 vCPUs, summing to 2.6 min.", "Our DFT code, r²SCAN+rVV10 relaxation, 4 runs (12 atoms): from 24 s (100 k-points, 7 steps) to 89 s (100 k-points, spin-polarised, 8 steps) on 16 vCPUs (Intel Xeon), summing to 3.0 min.", "Our DFT code, r²SCAN+rVV10 single point, 23 runs (spin-polarised, light settings): from 36 s (24 atoms, 21 k-points) to 4.3 min (24 atoms, 16 k-points) on 4 vCPUs (Intel Xeon), summing to 37 min.", "Our DFT code, r²SCAN+rVV10 single point, 8 runs (24 atoms, spin-polarised): from 79 s (120 k-points) to 9.6 min (320 k-points) on 16 vCPUs (Intel Xeon), summing to 29 min.", "Our DFT code, r²SCAN+rVV10 relaxation (24 atoms, 108 k-points, spin-polarised, 13 steps): 10 min on 16 vCPUs (Intel Xeon).", "Our DFT code, r²SCAN+rVV10 single point with band energies, 4 runs (24 atoms, spin-polarised): from 58 s (18 k-points, bands at 15 k-points) to 3.2 min (108 k-points, bands at 30 k-points) on 16 vCPUs (Intel Xeon), summing to 9.2 min.", "Our DFT code, r²SCAN+rVV10+SOC single point with band energies (24 atoms, 18 k-points, bands at 15 k-points): 79 min on 16 vCPUs (Intel Xeon).", "Together these used 38 vCPU-hours."]}}